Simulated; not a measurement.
{"formula": "Ba3Ag2Bi4", "space_group": "C2/m", "property": "electric field gradients and quadrupole couplings", "method": {"name": "r²SCAN+rVV10", "program": "dft", "known_error": "In our tests on 74 crystals, 83 quadrupole couplings of various elements lay typically 10% from the measured ones, and within 25% four times in five, though small ones can be far off."}, "notes": ["The gradients are for atoms at rest. Vzz is the tensor's principal value of largest size. A coupling is the size of eQVzz/h, for the isotope's tabulated quadrupole moment Q (Stone, IAEA, INDC(NDS)-0833, 2021, and for Bi arXiv:2503.19488). A site's number counts its element's sites in the structure's order. The gradients are calculated with harder PAW data than usual, which can change the gradients at elements other than Bi by about a tenth.", "Spin–orbit coupling is left out, which can move the gradients at and beside Bi. In our tests it moved some heavy elements' by next to nothing, and Bi's in Bi₂Se₃ by over half."], "caution": "Some of these results are doubtful; see the notes after them.", "values": {"sites": {"Ba1": {"Vzz_1e21_V_per_m2": -4.13, "asymmetry": 0.38, "isotope": "137Ba", "quadrupole_coupling_size_MHz": 23.6, "highest_NQR_line_MHz": 12.1}, "Ba2": {"Vzz_1e21_V_per_m2": 4.18, "asymmetry": 0.57, "isotope": "137Ba", "quadrupole_coupling_size_MHz": 23.9, "highest_NQR_line_MHz": 12.6}, "Ag": {"Vzz_1e21_V_per_m2": 6.03, "asymmetry": 0.28}, "Bi1": {"Vzz_1e21_V_per_m2": 23.8, "asymmetry": 0.95, "Vzz_axis": "at 62° to its shortest bond (to Ag)", "isotope": "209Bi", "quadrupole_coupling_size_MHz": 243, "highest_NQR_line_MHz": 37.3}, "Bi2": {"Vzz_1e21_V_per_m2": -89.9, "asymmetry": 0.25, "Vzz_axis": "at 67° to its shortest bond (to Ag)", "isotope": "209Bi", "quadrupole_coupling_size_MHz": 917, "highest_NQR_line_MHz": 152}}}, "structure": {"cell": {"a": 12.979, "b": 5.012, "c": 9.739, "beta": 106.33}, "sites": [["Ba", "2a", 0, 0, 0], ["Ba", "4i", 0.3814, 0, 0.318], ["Ag", "4i", 0.2975, 0, 0.6306], ["Bi", "4i", 0.0953, 0, 0.3845], ["Bi", "4i", 0.2864, 0, 0.9259]], "relaxed_in": "r²SCAN+rVV10", "starting_structure": "a calculated one from the Alexandria database"}, "ground_state": {"method": "r²SCAN+rVV10", "program": "dft", "energy_above_hull_meV_per_atom": 68, "magnetic_order": "none"}, "notes_on_the_results": {"notes": ["By Löwdin's projections, Bi1's p orbital along the axis of Vzz holds 1.20 electrons, and the two across it 1.33 each on average; Bi2's p orbital along the axis of Vzz holds 1.43 electrons, and the two across it 1.03 each on average. These counts move charge from anions to cations, so they compare only between sites with like neighbours, and to about 0.03 electron. In our tests such counts followed large changes of a gradient, but not always those of about 10%.", "At Ba1, Ba2 and Ag, a coarser mesh of k-points may change the gradient by up to a quarter, or by 0.04 × 10²¹ V/m² where it is small.", "Where the asymmetry is near 1, Vzz's sign and axis say little.", "The remaining notes are on the crystal's structure and ground state.", "The ground state's bands, in r²SCAN+rVV10, touch or overlap only slightly, and that functional can close a real gap.", "Spin–orbit coupling takes the ground state's density of states at the Fermi level from 0.08 to 0.11 per eV per atom."]}, "run_times": {"this_property": ["r²SCAN+rVV10 single point with electric field gradients, 2 runs (9 atoms, 800 eV cutoff): 47 s (750 k-points) and 3.3 min (1,280 k-points) on 16 vCPUs.", "r²SCAN+rVV10 single point (9 atoms, 300 k-points): 26 s on 16 vCPUs (Intel Xeon).", "Together these used 73 vCPU-minutes."]}}